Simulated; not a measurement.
{"film": "amorphous In–Ga–Zn oxide (In:Ga:Zn = 1:3:2)", "defect": "one added H", "method": "Plane-wave PAW DFT in VASP 6.6.1, with the potentials In_d, Ga_d_GW, Zn, O and H, at 450 eV, in a periodic amorphous cell of about 72 metal atoms, made self-consistent at the one k-point (¼, ¼, ¼). Each run begins with a rough one in PBEsol, which in a charged cell gives a BRMIX warning, as it starts from neutral atoms. Every run is a single point at a structure that r²SCAN relaxed in our DFT code, in a cell that a learned potential had quenched. A defect's structure is a minimum from a search about one site. It needn't be the lowest there, nor its charge the stable one. The cell has one defect for about 100 O, and a uniform background cancels any charge. Its O are matched to the perfect film's by the least movement, which also names any vacant site, and a distance from the defect is from the nearest of that site and its H. r²SCAN and LAK are meta-GGAs, and HSE06 is a screened hybrid. A shift is a core electron's binding energy, as XPS sees it, less its element's mean in the perfect cell. An initial-state shift has no hole, and is that of the depth of r²SCAN's 1s level, for the metals too. A shift with the hole comes from the cost in total energy of taking an electron from one atom's O 1s, In 3d, Ga 2p or Zn 2p shell and out of the cell, while the valence electrons relax, without spin, and the atoms and the other core electrons are held. That cost less the 1s level's depth is set against its mean over eight O, or two atoms of that metal, drawn at random from the perfect cell, and the difference is added to the initial-state shift. A defect's cell is aligned with the perfect one on the levels of the half of the atoms that lie furthest from the defect. The atoms described are any hydroxyl's O, the nearest metal to any H on metal and, where electrons are trapped, the nearby metal or pair of metals whose spheres gain most s electrons in r²SCAN. Beside an H, those must also match the metals that hold the electrons in our DFT code. If that leaves no O or no metal, the most changed one is added, which is that within 4 Å whose 1s level the defect moves most, up or down. In, Ga and Zn count as bonded to O within 2.65, 2.35 and 2.5 Å, and to H within 2.45, 2.2 and 2.25, and H to O within 1.3.", "film's_making": "The film is modelled by 8 cubic, periodic and stoichiometric cells of 168 atoms, with no surface and no hydrogen of their own. A learned potential cooled each from a melt, at 10 K/ps from 1,900 to 700 K, at no pressure. r²SCAN relaxed the cells to zero pressure, though a cube keeps a shear stress of about 1 GPa, and aged them: it put a vacancy (neutral, and +2) or a proton at each O, or a hydride beside each metal atom, relaxed, undid that and relaxed again, and kept any form that was over 0.04 eV lower with no O–O or metal–metal bond. A wider search can still find lower ones. A sputtered or ALD film isn't made so, and its structure may differ.", "known_errors": "An initial-state shift can have the wrong sign beside a defect: in our first 450 or so defects, r²SCAN's hole added 0.4 to 1.0 eV at a hydroxyl, and took 0.3 to 1.0 eV from a metal with trapped electrons, 0.2 ± 0.1 from a hydride's metal and 0.1 ± 0.2 from an O beside a vacancy. Beside a charged defect that was alone, with no free carriers, the shifts would be roughly 0.2 eV higher for each positive charge and lower for each negative one, which can be 100% of them, and that isn't added. The few drawn atoms leave the zero of the shifts with a hole unsure by about 0.04 eV, or 8% of a shift of 0.5 eV. In five defects' cells, a cutoff of 600 eV or four k-points moved r²SCAN's shifts by at most 0.01 eV, or 2% of their mean size. Between gases, such shifts were within about 5% of those of PySCF with all electrons, though each metal had only two or three gases. No larger cell was tried, and no second code has repeated a film.", "lab_check": "Against hydroxyls' measured O 1s shifts in eight crystalline hydroxides and oxyhydroxides, r²SCAN's were 14% (0.16 eV) off on average, mostly too small, which passes our bar of 25%. LAK's and HSE06's were 12% off. In amorphous InGaZnO₄, ZnGa₂O₄ and ZnAl₂O₄, seven separations of O 1s from a metal's line, less the same in that metal's own oxide, were 92% (0.23 eV) off in r²SCAN, which misses that bar, though the sources themselves scatter by 0.1 to 0.3 eV. The shifts of metal–metal bonds in GaSe and InSe had the right sign and were 33% too small, but are too few for a test. No shift at a vacancy or a hydride was checked.", "series": "XPS shifts: added H atoms in amorphous In–Ga–Zn oxide (In:Ga:Zn = 1:3:2)", "cell": {"name": "cell 4, site 145", "atoms_with_no_defect": "In12 Ga36 Zn24 O96", "side_Å": 12.92, "film's_density_g/cm³": 5.48}, "charge": "−1", "hydrogen_is": "a hydroxyl", "atoms_within_4_Å_of_the_defect_or_described_below,_by_their_numbers_in_this_cell,_xyz_in_Å": "H 168: 0.00 0.00 0.00; O 113: -0.21 -0.92 0.28; O 125: 0.22 1.52 -0.70; Ga 24: 0.43 -2.11 -1.05; Ga 16: 0.69 2.18 1.03; Ga 35: -1.90 -1.02 1.29; O 128: -0.10 1.17 2.30; Ga 20: -1.38 1.73 -1.63; O 145: 2.80 0.06 -0.42; O 86: -2.32 0.18 -1.82; O 106: -2.73 0.55 1.10; O 123: 1.63 -1.53 -2.29; In 1: 2.29 1.80 -1.45; Ga 37: 0.17 -0.21 3.44; O 122: 2.51 2.21 0.94; Zn 65: 0.35 -3.00 1.73; O 117: -0.92 -2.65 -2.07; O 77: 1.16 -3.35 0.08; O 89: -2.07 -2.81 0.86; O 98: 1.21 -1.68 2.95; O 150: -1.44 -1.11 3.17; In 11: -2.10 2.42 2.14; O 144: -0.27 3.67 1.29", "about_this_form": ["In r²SCAN this form's highest filled level lies over the conduction edge or within 0.3 eV of it, so in a larger cell the band may take its electrons.", "Its H is bonded as at charge +1, and metals nearby trap the two further electrons. Except in Ga-rich films with no In, such forms nearly always lie over their site's form at +1 in HSE06, even with the Fermi level at the conduction edge."], "atoms": [{"line": "O 1s of atom 113", "is": "a hydroxyl's O", "neighbours_(and_how_many_O_each_metal_has)": "Ga at 1.90 Å (4 O), Ga at 1.96 Å (4 O); H at 0.991 Å", "from_the_defect_Å": 0.99, "in_the_perfect_film": "Ga at 1.85 Å (4 O), Ga at 1.85 Å (4 O), Zn at 2.06 Å (4 O)", "moved_from_there_Å": 0.42, "initial-state_shift_in_r²SCAN_eV": 0.76, "of_which_the_change_from_the_perfect_film_eV": 1.32, "shift_with_the_hole_eV": {"r²SCAN": 1.31, "LAK": 1.43, "HSE06": 1.32}}, {"line": "In 3d of atom 11", "is": "a metal with a share of the trapped electrons", "neighbours": "O at 2.23, 2.36 and 2.37 Å; nearest metal Ga at 3.01 Å", "from_the_defect_Å": 3.85, "in_the_perfect_film": "O at 2.11, 2.15, 2.18, 2.28, 2.30 and 2.37 Å; nearest metal Ga at 2.99 Å", "moved_from_there_Å": 0.56, "s_electrons_gained_in_r²SCAN": 0.36, "initial-state_shift_in_r²SCAN_eV": -0.03, "of_which_the_change_from_the_perfect_film_eV": -0.66, "shift_with_the_hole_eV": {"r²SCAN": -0.81, "LAK": -0.76, "HSE06": -0.94}}], "other_atoms_within_4_Å": {"columns": "the atom (and its neighbours), its distance from the defect in Å, its initial-state shift in r²SCAN, and the change in that from the perfect film, in eV", "rows": ["O 125 (InGa2) 1.69 0.40 0.27", "Ga 24 (4 O) 2.39 -0.11 0.41", "Ga 16 (4 O) 2.50 -0.13 -0.06", "Ga 35 (4 O) 2.51 0.17 0.26", "O 128 (InGa2) 2.59 -0.25 -0.27", "Ga 20 (4 O) 2.75 -0.03 -0.04", "O 145 (In2Ga) 2.84 -0.32 -0.01", "O 86 (In2Ga) 2.96 -0.61 -0.11", "O 106 (In2Ga) 2.99 -0.57 -0.59", "O 123 (InGa2) 3.20 0.18 0.13", "In 1 (6 O) 3.25 0.21 0.01", "Ga 37 (4 O) 3.45 0.07 0.04", "O 122 (InGa2Zn) 3.47 0.25 0.06", "Zn 65 (3 O, was 4 O) 3.48 0.87 0.71", "O 117 (In2Ga) 3.49 -0.41 0.23", "O 77 (GaZn2) 3.55 0.11 0.53", "O 89 (InGaZn) 3.59 -0.01 0.58", "O 98 (Ga2Zn) 3.60 0.46 0.12", "O 150 (Ga2Zn) 3.65 0.08 0.09", "O 144 (InGa2) 3.90 -0.30 -0.28"]}, "initial-state_shifts_in_r²SCAN_of_the_cell's_95_O_other_than_a_hydroxyl's": {"mean_change_from_the_perfect_film_of_the_13_within_4_Å_eV": 0.06, "greatest_eV": {"here": 1.02, "at_the_same_sites_in_the_perfect_film": 0.98}, "number_over_+0.8_eV": {"here": 1, "at_the_same_sites_in_the_perfect_film": 1}}, "rough_addition_to_the_shifts_beside_the_defect_if_it_were_alone,_with_no_background_or_free_carriers,_as_a_point_charge_in_the_film's_calculated_static_permittivity_eV": -0.23, "mean_seconds_for_one_hole_on_16_vCPUs,_with_the_last_two_starting_from_r²SCAN's_orbitals": {"the start in PBEsol": 228, "r²SCAN": 348, "LAK": 354, "HSE06": 2230}, "run_times": ["r²SCAN ground state, with core levels and field gradients, in VASP, 2 runs (168 to 169 atoms): 544 to 820 s each on 16 vCPUs (AMD EPYC, Intel Xeon).", "single points with a core hole in r²SCAN, then LAK, then HSE06, in VASP, 2 runs (169 atoms): 2,964 to 3,357 s each on 16 vCPUs (AMD EPYC, Intel Xeon).", "LAK ground state, with core levels and field gradients, in VASP (169 atoms): 819 s on 16 vCPUs (AMD EPYC).", "HSE06 ground state, with core levels and field gradients, in VASP (169 atoms): 2,772 s on 16 vCPUs (Intel Xeon)."]}